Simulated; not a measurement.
{"formula": "Hf2NiAu3", "space_group": "P4mm", "property": "plasma frequency and Fermi velocity", "method": {"name": "r²SCAN", "program": "The DFT code and BoltzTraP2 26.3.1", "known_error": "In our tests on 28 metals, its plasma frequencies missed the measured ones by 13% in the median and were mostly too high, most of all in the magnets Fe and FeSn, at 1.7 and 2.6 times the measured."}, "notes": ["BoltzTraP2 interpolated the bands from 192 irreducible k-points. The sums over the Fermi surface are at 300 K, without spin–orbit coupling. The plasma frequency is Drude's, unscreened. All electrons are taken to have one mean free path λ, which isn't calculated. Correlations that make electrons heavier are left out."], "structure": {"cell": {"a": 3.473, "c": 8.591}, "sites": [["Hf", "1a", 0, 0, 0], ["Hf", "1b", 0.5, 0.5, 0.4794], ["Ni", "1a", 0, 0, 0.3263], ["Au", "1a", 0, 0, 0.649], ["Au", "1b", 0.5, 0.5, 0.1672], ["Au", "1b", 0.5, 0.5, 0.8272]], "relaxed_in": "r²SCAN", "starting_structure": "a calculated one from the Open Quantum Materials Database"}, "values": {"plasma_frequency_eV": 3.5, "rms_fermi_velocity_1e5_m_per_s": 6.1, "resistivity_times_mean_free_path_1e-16_ohm_m2": 25.0, "lowest_plasma_frequency_eV": 1.18, "highest_plasma_frequency_eV": 4.2, "resistivity_times_mean_free_path_along_best_axis_1e-16_ohm_m2": 17.4, "resistivity_times_mean_free_path_along_worst_axis_1e-16_ohm_m2": 202}, "ground_state": {"method": "r²SCAN", "program": "dft", "energy_above_hull_meV_per_atom": 0, "magnetic_order": "none"}, "notes_on_the_results": {"notes": ["The plasma frequency is 4.20 eV in the ab plane and 1.18 along c, with a root mean square of 3.50. On their own k-mesh, these sums have 0.22 states per eV and atom at the Fermi level.", "The resistivity times λ is 17.4 × 10⁻¹⁶ Ω m² in the ab plane and 202 along c, with a harmonic mean of 25.0."]}, "run_times": {"this_property": ["r²SCAN single point with band energies, 3 runs (6 atoms, 432 k-points): from 19 s (bands at 84 k-points) to 45 s (bands at 320 k-points) on 4 vCPUs (AMD EPYC), summing to 92 s.", "BoltzTraP2, band interpolation and Boltzmann transport, 2 runs (6 atoms, 4 bands): 5 s (84 irreducible k-points) and 5 s (192 irreducible k-points) on 4 vCPUs (Intel Xeon).", "Together these used 6.8 vCPU-minutes."]}}